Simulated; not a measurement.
{"formula": "La4SbSe3", "space_group": "Cmmm", "property": "relaxed structure and formation energy", "method": {"name": "r²SCAN+rVV10", "program": "dft"}, "notes": ["The values with spin–orbit coupling rest on a further run, with no atom moved. All the others leave it out.", "The hull is built from a list of measured and predicted phases of these elements, in the same method. Most of those were relaxed by a learned potential and then loosely by DFT, which in a few left the potential's cell as it was.", "The states at the Fermi level are averaged over about 0.1 eV.", "A label such as La1 counts that element's sites, in the structure's order.", "The formation energy is relative to double hcp La, rhombohedral Sb and trigonal Se."], "values": {"formation_energy_eV_per_atom": -2.08, "energy_above_hull_meV_per_atom": 9, "cohesive_energy_eV_per_atom": 5.56, "band_gap_eV": 0.0, "states_at_fermi_level_per_eV_per_atom": 0.49, "unenhanced_sommerfeld_coefficient_mJ_per_K2_per_mol_of_atoms": 1.14, "density_g_per_cm3": 6.37, "volume_Å3_per_atom": 29.78, "magnetic_order": "none", "formation_energy_with_spin_orbit_eV_per_atom": -2.081, "band_gap_with_spin_orbit_eV": 0.0, "states_at_fermi_level_with_spin_orbit_per_eV_per_atom": 0.49, "dimensions_of_bonding": 3, "is_polar": false, "nearest_neighbours_Å": {"La–Se": 3.04, "La–Sb": 3.16}, "neighbours": {"La1": "4 Se (2 at 3.04 and 2 at 3.10 Å) and 2 Sb at 3.16 Å [LaSe₄, with angles of 91, 92 and 177°]", "La2": "5 Se (1 at 3.04 and 4 at 3.10 Å) and 1 Sb at 3.16 Å", "Sb": "6 La at 3.16 Å [octahedron]", "Se1": "6 La at 3.04 Å", "Se2": "6 La at 3.10 Å"}, "lowest_mixture_of_other_formulas": [{"formula": "LaSe", "space_group": "Fm-3m", "share_of_atoms": 0.625, "formation_energy_eV_per_atom": -2.274, "structure_is_from": "the Materials Project"}, {"formula": "La3Sb2Se", "space_group": "Fddd", "share_of_atoms": 0.375, "formation_energy_eV_per_atom": -1.783, "structure_is_from": "Alexandria"}], "energy_above_that_mixture_meV_per_atom": 9}, "structure": {"cell": {"a": 8.754, "b": 12.401, "c": 4.389}, "sites": [["La", "4g", 0.24, 0, 0], ["La", "4j", 0, 0.2452, 0.5], ["Sb", "2c", 0.5, 0, 0.5], ["Se", "2d", 0, 0, 0.5], ["Se", "4e", 0.25, 0.25, 0]], "relaxed_in": "r²SCAN+rVV10", "before_relaxation": {"source": "a guess, made by putting other elements into a known structure and scaling its cell", "space_group": "Cmmm", "cell": {"a": 8.825, "b": 12.404, "c": 4.36}, "sites": [["La", "4g", 0.2665, 0, 0], ["La", "4j", 0, 0.2597, 0.5], ["Sb", "2c", 0.5, 0, 0.5], ["Se", "2d", 0, 0, 0.5], ["Se", "4e", 0.25, 0.25, 0]]}}, "notes_on_the_results": {"notes": ["DFT reaches this structure both by itself and after a learned potential has taken the relaxation's first steps. No distortion of lower symmetry was looked for, except any that an order of spins or orbitals brings, so the crystal may be unstable against one.", "Through its 4 Se, La1 shares edges with 5 La, and corners with 10 La (La–Se–La 92 to 180°). Through its 5 Se, La2 shares edges with 8 La, and corners with 9 La (La–Se–La 92 to 180°). That count leaves out Sb.", "Another structure of this formula, one from Alexandria in space group I4/mmm, lies 6 meV per atom above the crystal.", "No lower state came from starting with parallel spins."], "on_the_method": {"known_error": "On compounds with a large volume per atom in our tests, it missed measured formation enthalpies by 0.06 eV per atom and volumes by 1.7% on average. Its competing phases and elements may have used any of our builds. Put on one zero, their energies agreed within 0.13 meV per atom in nine of ten, but about one magnetic run in fifty ended in another state."}}, "run_times": {"relaxation_and_ground_state": ["The learned potential PET-MAD, first guess at the structure, which DFT may not use (8 atoms): 15 s on 4 vCPUs (AMD EPYC).", "r²SCAN+rVV10 single point, 5 runs (8 atoms): from 14 s (128 k-points, light settings) to 28 s (128 k-points, spin-polarised, light settings) on 4 vCPUs, summing to 93 s.", "r²SCAN+rVV10 single point (8 atoms, 384 k-points): 12 s on 16 vCPUs (Intel Xeon).", "r²SCAN+rVV10 relaxation, 2 runs (8 atoms, 4 steps): 10 s (144 k-points) and 26 s (384 k-points) on 16 vCPUs (AMD EPYC).", "r²SCAN+rVV10 relaxation (8 atoms, 54 k-points, 5 steps): 25 s on 4 vCPUs (Intel Xeon).", "r²SCAN+rVV10 single point with band energies (8 atoms, 224 k-points, bands at 166 k-points): 13 s on 16 vCPUs (Intel Xeon).", "r²SCAN+rVV10 single point with density of states (8 atoms, 105 k-points, 840-point k-mesh for the density of states): 13 s on 16 vCPUs (Intel Xeon).", "r²SCAN+rVV10+SOC single point with density of states (8 atoms, 105 k-points, 840-point k-mesh for the density of states): 42 s on 16 vCPUs (Intel Xeon).", "Together these used 40 vCPU-minutes."]}}